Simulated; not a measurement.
{"material": "AuGa₂ on ZnO(000-1)", "family": "contacts to zinc oxide and gallium oxide", "design": {"semiconductor": "ZnO", "face": "(000-1)", "contact": "AuGa2"}, "name": "AuGa₂ on ZnO(000-1)", "semiconductor": "ZnO", "semiconductor_face": "(000-1)", "contact": "AuGa2", "contact_structure": "fluorite type", "contact_space_group": "Fm-3m", "spin": "none, so any magnetic order is left out", "terminating_element": null, "segregated_element": null, "method": "Periodic cells of alternating semiconductor and contact, each with two interfaces and its own orientation of the contact, which takes the strain. The learned potential PET-MAD chose each cell's endings and arrangement. Our DFT code then relaxed all but the semiconductor's middle in r²SCAN (PAW, 480 eV). A barrier joins r²SCAN's Fermi level to the bulk's HSE06 band edges through the electrostatic potential in that middle, with spin–orbit coupling in the valence edge. It is the named face's, and the interface energy is the mean of that face's and the opposite one's. The interface energy is against the bulk semiconductor and the strained contact, whose strain energy is the learned potential's, at the chemical potentials given, which are in the middle of any range that is left free, and against the pure element for any added atoms. That with no reservoir has each cell at the potentials that favour it least, of those that the two crystals allow. A relaxation has settled once its forces are under 0.12 eV/Å and the next step promises under 0.03 eV, or once they are under 0.35 eV/Å and two steps have gained under 0.03 eV.", "check_against_measurements": {"summary": "This method failed its comparison with measurements on such contacts. Against published electron barriers of 28 contacts on ZnO and β-Ga₂O₃, it was 0.57 eV off (root mean square), and 0.28 eV too low on average. The difference between two contacts was 0.75 eV off, which is worse than the 0.25 eV of predicting none, as it makes barriers vary with the metal far more than measured ones do. Compounds and interface energies are unchecked. That comparison came before the search was made to favour stoichiometric faces, and a rerun of most of its cases was still worse than predicting none. The calculated gaps of ZnO and β-Ga₂O₃ are only 2.50 and 4.19 eV, against a measured 3.35 (as quoted in Allen's thesis, University of Canterbury, 2008) and 4.88 (as quoted by Mock et al., Physical Review B 96, 245205, 2017), so hole barriers are probably too low. So these values are this method's, and aren't known to be a real contact's.", "properties": {}}, "notes": ["with one cell, the barrier is that of the arrangement found, and another search could give a different one", "on this polar face the barrier is rough, as the potential's slope in the semiconductor's middle is followed in a straight line to the face", "every interface is clean and at 0 K; the search lets the outer 3 to 4 Å of each crystal mix, which for a reactive metal can take up most or all of the contact, as that may be only 11 Å thick", "the search is short and can miss the lowest arrangement, and the barriers have no image lowering or band bending", "the k-mesh is shifted to leave out the zone's centre, so states at a band's very edge aren't sampled; a negative barrier means that the Fermi level lies in the band, and its size is rough", "VASP supplied the band edges' small steps from the k-mesh to the true extrema, and the spin–orbit shift", "in choosing the cells, any more or less O than a stoichiometric face has was priced at whichever end of the semiconductor's range of chemical potentials favours it least", "the search could add or remove outer atoms, so the element that meets the contact needn't be the one that usually ends this face"], "caution": "Some of these results are doubtful; see the notes after them.", "electron_barrier_eV": -0.12, "hole_barrier_eV": 2.62, "hse06_band_gap_eV": 2.5, "interface_energy_J_per_m2": 0.73, "interface_energy_with_no_reservoir_J_per_m2": 0.95, "values_are": "means over the cells", "cells_without_a_result": 0, "barrier_standard_error_eV": 0.27, "barrier_standard_error_is": "from the 0.27 eV by which such a contact's cells usually scatter", "chemical_potentials_against_the_elements_eV": {"Zn": -1.64, "O": -1.64, "Au": -0.34, "Ga": -0.17}, "cells": [{"contact_face": "(111)", "contact_strains_percent": [-0.7, -0.7], "area_angstrom2": 63.6, "formula": "Au16Ga33O63Zn62", "electron_barrier_eV": -0.12, "hole_barrier_eV": 2.62, "interface_energy_J_per_m2": 0.73, "rough_electron_barrier_at_the_opposite_face_eV": 0.01, "k_mesh": [4, 4, 1], "largest_force_eV_per_angstrom": 0.057, "relaxation_settled": true, "thickest_mixed_layer_angstrom": 0.0, "contact_atoms": 49, "contact_atoms_over_3.6_angstrom_from_the_semiconductors": 33, "structure_from_the_learned_potential": {"lattice_angstrom": [[6.478, 5.61, 0.0], [-8.097, 2.805, 0.0], [-5.935, -1.916, 37.897]], "species": ["Ga", "Ga", "Ga", "Ga", "Au", "Au", "Au", "Au", "Ga", "Ga", "Ga", "Ga", "Zn", "Zn", "Zn", "O", "O", "O", "O", "Zn", "O", "O", "Zn", "Zn", "O", "Zn", "O", "Zn", "Zn", "Zn", "O", "O", "O", "O", "Zn", "O", "O", "Zn", "Zn", "Zn", "Zn", "Zn", "Zn", "Zn", "Zn", "Zn", "O", "O", "O", "O", "O", "O", "O", "Zn", "Zn", "Zn", "Zn", "Zn", "Zn", "Zn", "O", "O", "O", "O", "O", "O", "O", "Zn", "Zn", "Zn", "Zn", "Zn", "Zn", "Zn", "O", "O", "O", "O", "O", "O", "O", "Zn", "Zn", "Zn", "Zn", "Zn", "Zn", "Zn", "O", "O", "O", "O", "O", "O", "O", "Zn", "Zn", "Zn", "Zn", "Zn", "Zn", "Zn", "O", "O", "O", "O", "O", "O", "O", "Zn", "Zn", "Zn", "Zn", "Zn", "Zn", "Zn", "O", "O", "O", "O", "O", "O", "O", "Zn", "Zn", "Zn", "Zn", "Zn", "Zn", "Zn", "O", "O", "O", "O", "O", "O", "O", "Ga", "Ga", "Ga", "Ga", "Ga", "Au", "Au", "Au", "Ga", "Ga", "Ga", "Ga", "Au", "Ga", "Ga", "Ga", "Ga", "Au", "Au", "Au", "Au", "Ga", "Ga", "Ga", "Ga", "Ga", "Ga", "Ga", "Ga", "Au", "Au", "Au", "Au", "Ga", "Ga", "Ga", "Ga"], "cartesian_positions_angstrom": [[-5.873, 5.144, -14.453], [-1.829, 3.478, -14.287], [1.581, 6.51, -14.412], [-2.611, 7.907, -14.343], [-4.29, 3.244, -13.572], [-0.885, 5.919, -13.535], [-0.275, 1.729, -13.156], [3.12, 4.749, -13.372], [-0.159, 8.278, -12.932], [0.689, 4.072, -12.895], [-3.373, 5.548, -12.974], [3.203, 5.523, -10.951], [-4.795, 2.842, -10.912], [-0.066, 5.704, -10.881], [-0.002, 0.115, -10.798], [-3.165, 3.679, -10.13], [-0.052, 3.813, -10.093], [-1.771, 0.842, -10.171], [1.71, 6.501, -10.228], [-1.568, 2.734, -10.869], [-6.408, 3.76, -10.058], [-1.596, 6.665, -10.074], [1.591, 2.831, -10.49], [-3.195, 5.615, -10.528], [3.226, 3.828, -10.016], [1.633, 6.547, -8.196], [-1.61, 2.787, -7.524], [-1.643, 0.928, -8.137], [-6.461, 3.73, -8.071], [-1.593, 6.58, -8.086], [1.604, 2.819, -7.52], [-3.221, 5.597, -7.546], [-4.844, 2.785, -7.522], [0.027, 5.641, -7.521], [3.242, 3.768, -8.006], [-0.016, 0.035, -7.512], [3.226, 5.642, -7.494], [-0.028, 3.775, -8.09], [-3.226, 3.705, -8.128], [-4.852, 2.803, -5.526], [-3.229, 5.604, -5.53], [-1.618, 2.804, -5.524], [0.008, 5.62, -5.522], [-0.004, 0.009, -5.514], [1.614, 2.807, -5.514], [3.235, 5.624, -5.503], [-6.474, 3.744, -4.922], [3.246, 3.74, -4.93], [-3.235, 3.743, -4.921], [-1.618, 6.55, -4.924], [-1.618, 0.942, -4.912], [-0.002, 3.745, -4.922], [1.618, 6.553, -4.909], [-6.478, 3.74, -2.929], [3.239, 3.74, -2.929], [-3.239, 3.74, -2.929], [-1.619, 6.545, -2.929], [-1.619, 0.935, -2.929], [0.0, 3.74, -2.929], [1.619, 6.545, -2.929], [-4.858, 2.805, -2.296], [-3.239, 5.61, -2.296], [-1.619, 2.805, -2.296], [0.0, 5.61, -2.296], [0.0, 0.0, -2.296], [1.619, 2.805, -2.296], [3.239, 5.61, -2.296], [-4.858, 2.805, -0.316], [-3.239, 5.61, -0.316], [-1.619, 2.805, -0.316], [0.0, 5.61, -0.316], [0.0, 0.0, -0.316], [1.619, 2.805, -0.316], [3.239, 5.61, -0.316], [-6.478, 3.74, 0.316], [3.239, 3.74, 0.316], [-3.239, 3.74, 0.316], [-1.619, 6.545, 0.316], [-1.619, 0.935, 0.316], [0.0, 3.74, 0.316], [1.619, 6.545, 0.316], [-6.478, 3.74, 2.296], [3.239, 3.74, 2.296], [-3.239, 3.74, 2.296], [-1.619, 6.545, 2.296], [-1.619, 0.935, 2.296], [0.0, 3.74, 2.296], [1.619, 6.545, 2.296], [-4.858, 2.805, 2.929], [-3.239, 5.61, 2.929], [-1.619, 2.805, 2.929], [0.0, 5.61, 2.929], [0.0, 0.0, 2.929], [1.619, 2.805, 2.929], [3.239, 5.61, 2.929], [-4.855, 2.807, 4.892], [-3.239, 5.606, 4.898], [-1.621, 2.806, 4.89], [-0.005, 5.606, 4.89], [-0.001, -0.007, 4.891], [1.614, 2.814, 4.898], [3.24, 5.606, 4.9], [-6.48, 3.74, 5.527], [3.242, 3.736, 5.542], [-3.236, 3.736, 5.556], [-1.618, 6.543, 5.555], [-1.613, 0.939, 5.538], [-0.01, 3.743, 5.562], [1.612, 6.545, 5.533], [-6.481, 3.745, 7.476], [1.595, 6.545, 7.488], [-3.226, 3.739, 7.516], [-1.602, 6.532, 7.512], [-0.034, 3.743, 7.524], [3.249, 3.721, 7.511], [-1.609, 0.946, 7.495], [3.233, 5.625, 8.081], [-1.611, 8.411, 8.154], [1.594, 2.801, 8.115], [-3.21, 5.604, 8.168], [-1.634, 2.79, 8.231], [-4.865, 2.809, 8.15], [0.009, 5.605, 8.232], [3.206, 5.55, 10.017], [0.038, 0.016, 10.096], [-3.252, 5.678, 10.141], [1.628, 2.848, 10.07], [-1.697, 2.741, 10.197], [-4.878, 2.847, 10.088], [0.036, 5.577, 10.195], [-1.628, 0.819, 10.782], [3.214, 3.746, 10.607], [-1.559, 6.573, 10.847], [-6.478, 3.774, 10.795], [-3.276, 3.789, 10.836], [-0.053, 3.682, 10.829], [1.665, 6.602, 10.798], [2.112, 6.572, 12.692], [-3.718, 4.007, 12.726], [-1.52, 6.765, 12.766], [-0.034, 3.338, 12.747], [-6.242, 4.285, 12.705], [4.291, 3.54, 13.821], [-2.176, 2.45, 13.944], [0.277, 5.524, 14.005], [1.978, 3.747, 14.74], [-2.015, 4.812, 14.914], [-1.934, 0.265, 12.631], [-5.581, 2.356, 14.694], [-1.59, 9.03, 14.299], [-2.811, 2.586, 16.445], [1.191, 1.31, 16.449], [0.375, 5.5, 16.598], [4.444, 4.04, 16.418], [-5.232, 2.258, 17.304], [-1.211, 0.723, 17.272], [-2.059, 4.986, 17.476], [1.978, 3.582, 17.367], [-0.46, 3.067, 18.263], [-4.48, 4.554, 18.249], [2.825, 5.928, 18.197], [-1.188, 7.342, 18.254], [-5.265, 2.186, 19.955], [-1.197, 0.759, 19.998], [-2.022, 4.97, 20.066], [2.004, 3.577, 20.001], [-1.177, 7.297, 20.923], [2.819, 5.932, 20.834], [-4.472, 4.5, 20.873], [-0.408, 3.098, 20.911], [-2.839, 2.655, 21.832], [1.209, 1.222, 21.775], [0.4, 5.43, 21.898], [4.455, 4.054, 21.693]]}, "structure_relaxed_in_r2scan": {"lattice_angstrom": [[6.478, 5.61, 0.0], [-8.097, 2.805, 0.0], [-6.197, -1.847, 37.931]], "species": ["Ga", "Ga", "Ga", "Ga", "Au", "Au", "Au", "Au", "Ga", "Ga", "Ga", "Ga", "Zn", "Zn", "Zn", "O", "O", "O", "O", "Zn", "O", "O", "Zn", "Zn", "O", "Zn", "O", "Zn", "Zn", "Zn", "O", "O", "O", "O", "Zn", "O", "O", "Zn", "Zn", "Zn", "Zn", "Zn", "Zn", "Zn", "Zn", "Zn", "O", "O", "O", "O", "O", "O", "O", "Zn", "Zn", "Zn", "Zn", "Zn", "Zn", "Zn", "O", "O", "O", "O", "O", "O", "O", "Zn", "Zn", "Zn", "Zn", "Zn", "Zn", "Zn", "O", "O", "O", "O", "O", "O", "O", "Zn", "Zn", "Zn", "Zn", "Zn", "Zn", "Zn", "O", "O", "O", "O", "O", "O", "O", "Zn", "Zn", "Zn", "Zn", "Zn", "Zn", "Zn", "O", "O", "O", "O", "O", "O", "O", "Zn", "Zn", "Zn", "Zn", "Zn", "Zn", "Zn", "O", "O", "O", "O", "O", "O", "O", "Zn", "Zn", "Zn", "Zn", "Zn", "Zn", "Zn", "O", "O", "O", "O", "O", "O", "O", "Ga", "Ga", "Ga", "Ga", "Ga", "Au", "Au", "Au", "Ga", "Ga", "Ga", "Ga", "Au", "Ga", "Ga", "Ga", "Ga", "Au", "Au", "Au", "Au", "Ga", "Ga", "Ga", "Ga", "Ga", "Ga", "Ga", "Ga", "Au", "Au", "Au", "Au", "Ga", "Ga", "Ga", "Ga"], "cartesian_positions_angstrom": [[-5.774, 5.116, -14.464], [-1.753, 3.456, -14.352], [1.614, 6.42, -14.431], [-2.47, 7.865, -14.375], [-4.224, 3.145, -13.538], [-0.823, 5.853, -13.569], [-0.209, 1.733, -13.104], [3.27, 4.764, -13.327], [-0.114, 8.221, -12.92], [0.828, 4.082, -12.916], [-3.298, 5.488, -13.08], [3.182, 5.542, -10.935], [-4.829, 2.86, -10.922], [-0.112, 5.676, -10.914], [-0.019, 0.132, -10.814], [-3.201, 3.706, -10.139], [-0.115, 3.808, -10.081], [-1.786, 0.859, -10.154], [1.667, 6.5, -10.222], [-1.61, 2.752, -10.9], [-6.434, 3.801, -10.063], [-1.639, 6.67, -10.104], [1.521, 2.845, -10.654], [-3.251, 5.637, -10.606], [3.175, 3.814, -10.038], [1.61, 6.55, -8.215], [-1.636, 2.794, -7.501], [-1.66, 0.938, -8.149], [-6.478, 3.753, -8.1], [-1.619, 6.586, -8.129], [1.581, 2.828, -7.491], [-3.243, 5.606, -7.538], [-4.862, 2.791, -7.521], [-0.002, 5.65, -7.516], [3.211, 3.763, -8.052], [-0.03, 0.038, -7.509], [3.205, 5.638, -7.491], [-0.044, 3.774, -8.114], [-3.243, 3.716, -8.159], [-4.861, 2.804, -5.542], [-3.24, 5.609, -5.545], [-1.629, 2.808, -5.527], [-0.002, 5.626, -5.537], [-0.012, 0.011, -5.529], [1.604, 2.812, -5.513], [3.226, 5.624, -5.518], [-6.481, 3.742, -4.909], [3.238, 3.744, -4.912], [-3.249, 3.746, -4.909], [-1.629, 6.552, -4.912], [-1.628, 0.942, -4.9], [-0.014, 3.756, -4.906], [1.609, 6.554, -4.897], [-6.478, 3.74, -2.929], [3.239, 3.74, -2.929], [-3.239, 3.74, -2.929], [-1.619, 6.545, -2.929], [-1.619, 0.935, -2.929], [0.0, 3.74, -2.929], [1.619, 6.545, -2.929], [-4.858, 2.805, -2.296], [-3.239, 5.61, -2.296], [-1.619, 2.805, -2.296], [0.0, 5.61, -2.296], [0.0, 0.0, -2.296], [1.619, 2.805, -2.296], [3.239, 5.61, -2.296], [-4.858, 2.805, -0.316], [-3.239, 5.61, -0.316], [-1.619, 2.805, -0.316], [0.0, 5.61, -0.316], [0.0, 0.0, -0.316], [1.619, 2.805, -0.316], [3.239, 5.61, -0.316], [-6.478, 3.74, 0.316], [3.239, 3.74, 0.316], [-3.239, 3.74, 0.316], [-1.619, 6.545, 0.316], [-1.619, 0.935, 0.316], [0.0, 3.74, 0.316], [1.619, 6.545, 0.316], [-6.478, 3.74, 2.296], [3.239, 3.74, 2.296], [-3.239, 3.74, 2.296], [-1.619, 6.545, 2.296], [-1.619, 0.935, 2.296], [0.0, 3.74, 2.296], [1.619, 6.545, 2.296], [-4.858, 2.805, 2.929], [-3.239, 5.61, 2.929], [-1.619, 2.805, 2.929], [0.0, 5.61, 2.929], [0.0, 0.0, 2.929], [1.619, 2.805, 2.929], [3.239, 5.61, 2.929], [-4.851, 2.8, 4.901], [-3.236, 5.604, 4.908], [-1.619, 2.8, 4.899], [-0.006, 5.604, 4.9], [0.001, -0.014, 4.9], [1.618, 2.809, 4.913], [3.24, 5.598, 4.913], [-6.477, 3.731, 5.516], [3.245, 3.729, 5.544], [-3.234, 3.731, 5.546], [-1.616, 6.538, 5.556], [-1.612, 0.932, 5.53], [-0.011, 3.74, 5.548], [1.612, 6.538, 5.528], [-6.477, 3.722, 7.48], [1.6, 6.527, 7.497], [-3.221, 3.728, 7.518], [-1.605, 6.524, 7.533], [-0.036, 3.741, 7.523], [3.265, 3.709, 7.534], [-1.599, 0.934, 7.499], [3.243, 5.617, 8.07], [-1.607, 8.402, 8.16], [1.594, 2.788, 8.071], [-3.205, 5.581, 8.176], [-1.628, 2.779, 8.214], [-4.856, 2.794, 8.134], [0.009, 5.596, 8.219], [3.235, 5.543, 10.023], [0.048, 0.012, 10.119], [-3.245, 5.63, 10.18], [1.621, 2.831, 10.027], [-1.672, 2.726, 10.192], [-4.848, 2.806, 10.081], [0.019, 5.572, 10.203], [-1.618, 0.827, 10.784], [3.215, 3.72, 10.54], [-1.574, 6.56, 10.831], [-6.434, 3.76, 10.75], [-3.247, 3.729, 10.848], [-0.038, 3.676, 10.789], [1.657, 6.554, 10.767], [2.102, 6.479, 12.67], [-3.652, 3.797, 12.779], [-1.583, 6.795, 12.764], [0.105, 3.323, 12.711], [-6.129, 4.353, 12.628], [4.158, 3.459, 13.64], [-1.928, 2.496, 14.077], [0.202, 5.519, 14.011], [1.978, 3.841, 14.806], [-2.104, 4.917, 14.875], [-1.944, 0.337, 12.683], [-5.538, 2.355, 14.63], [-1.448, 9.023, 14.19], [-2.827, 2.646, 16.483], [1.182, 1.332, 16.464], [0.355, 5.5, 16.633], [4.407, 4.046, 16.375], [-5.216, 2.285, 17.272], [-1.204, 0.742, 17.186], [-2.069, 5.01, 17.458], [2.001, 3.612, 17.411], [-0.423, 3.097, 18.252], [-4.458, 4.591, 18.252], [2.864, 5.97, 18.188], [-1.166, 7.381, 18.199], [-5.363, 2.198, 19.94], [-1.275, 0.782, 19.975], [-2.106, 4.964, 20.063], [1.933, 3.591, 20.038], [-1.268, 7.306, 20.876], [2.773, 5.967, 20.838], [-4.514, 4.503, 20.887], [-0.449, 3.116, 20.914], [-2.848, 2.667, 21.892], [1.185, 1.221, 21.771], [0.359, 5.481, 21.921], [4.424, 4.084, 21.77]]}}], "notes_on_the_results": {"notes": ["at electron barriers under 0.37 eV the Fermi level is inside r²SCAN's own conduction band, whose electrons may hold the barrier up", "the search could add or remove atoms at the chemical potentials given, as if from a reservoir, and the interface energy includes what that gained; had the two crystals been their only source, with pure elements left over, the same cells would give 0.95 J/m², or less if those elements reacted in turn"]}, "run_times": ["structure search with the learned potential PET-MAD (174 atoms): 662 s on 16 vCPUs (AMD EPYC).", "r²SCAN relaxation in our DFT code (174 atoms): 276 s on 16 vCPUs (Intel Xeon).", "r²SCAN single point in our DFT code (174 atoms): 2,355 s on 16 vCPUs (Intel Xeon)."]}